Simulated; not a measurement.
{"formula": "Ra2NiPuO6", "space_group": "Fm-3m", "property": "refractive index and optical absorption", "method": {"name": "r²SCAN+U by independent particles, moved to HSE06's gap, without excitons, local fields, phonons or spin–orbit coupling", "program": "dft", "known_error": "We have no test on magnets, and in our tests on 54 other crystals with direct gaps over 1.2 eV, it missed the refractive index measured below the gap by 3% on average."}, "notes": ["Spin–orbit coupling, which is left out, splits a partly filled f shell, and may change the gap and this spectrum markedly.", "The onsets share the error of HSE06's gap. We have no test on such magnets, and in our tests on four magnetic dioxides of actinides HSE06 missed the measured gap by 0.3 eV on average.", "The remaining notes are on the crystal's structure and ground state.", "Nearly all the compounds of Ra from which the hull is built are copies of like elements' compounds, so a missing competing phase is likelier than usual.", "A partly filled 5f shell has several states in r²SCAN, and a calculation can end in one that is up to 0.1 eV per atom above the lowest, with another gap and another ranking of the magnetic orders.", "r²SCAN puts the filled 5f levels of plutonium too high and the empty ones too low, so the real gap may be much wider than r²SCAN's, as it was by 1.5 to 2 eV in our tests of three dioxides.", "r²SCAN+U can choose the wrong magnetic order, or give one to a crystal that really has none."], "caution": "Some of these results are doubtful; see the notes after them.", "values": {"refractive_index_at_long_wavelengths": 2.24, "electronic_permittivity": 5.01, "refractive_index_at_589_nm": 2.34, "abbe_number": null, "onset_of_direct_absorption_at_1_per_μm_eV": 2.63, "onset_above_band_gap_eV": 0.24, "onset_of_direct_absorption_at_10_per_μm_eV": 3.75, "direct_absorption_at_589_nm_per_μm": 0, "efficiency_of_an_ideal_solar_cell_0.5_μm_thick_by_direct_absorption_percent": 7.8}, "structure": {"cell": {"a": 8.407}, "sites": [["Ra", "8c", 0.25, 0.25, 0.25], ["Ni", "4a", 0, 0, 0], ["Pu", "4b", 0.5, 0.5, 0.5], ["O", "24e", 0.2526, 0, 0]], "relaxed_in": "r²SCAN+U (U = 2.4 eV on Ni)", "starting_structure": "a guess, made by putting other elements into another crystal's structure, with its cell estimated from like compounds, by learned potentials and a fit to DFT's volumes"}, "ground_state": {"method": "r²SCAN+U", "program": "dft", "energy_above_hull_meV_per_atom": 0, "magnetic_order": "ferromagnetic"}, "notes_on_the_results": {"notes": ["Every transition is moved up by 1.70 eV, which makes the least direct gap 2.46 eV, as in HSE06. The band gap in HSE06 is 2.39 eV, and without phonons nothing is absorbed between the two.", "The transition across r²SCAN+U's least direct gap, at L, is forbidden or nearly so: its Kane energy 2|p|²/m is under 0.01 eV. No transition at that point up to 3.0 eV higher has a mean Kane energy of 1 eV.", "Some polarisation reaches 1 per μm at 2.62 eV, and at 3.32 eV all of them do, a spread of 0.70 eV. In between, the strongest absorption falls back to 1.2 per μm, at 2.85 eV.", "Up to 9 eV, the mean ε₂, smoothed by 0.1 eV, has peaks of 5.4 at 4.8 eV, 5.3 at 5.9 eV and 3.2 at 8.3 eV.", "The mean index rises by 0.1173 from 656 to 486 nm, for an Abbe number of 11.4, which doesn't count, since the crystal absorbs at or near those wavelengths.", "Sunlight (AM1.5G) offers 7.6 mA/cm² above the band gap of 2.39 eV, of which a film 500 nm thick on a mirror, with no reflection at its front, absorbs 4.1 by direct transitions. With only the radiative loss of a perfect absorber with that gap, a film's efficiency would be 7.8%. That is as uncertain as the absorption near the edge.", "The shift exceeds the gap that it corrects, so the strength of the absorption near the edge is uncertain. Where that absorption is strong, the index is uncertain too, even at long wavelengths. In a magnet one shift for all transitions is crude, and those within an ion's own shell, which colour many such crystals, are missing. Its magnetic order, with its orbitals, has less symmetry than the given structure, and so adds to any difference between polarisations. Domains, or warmth, would average that part out. With Pu, spin–orbit coupling could lower the edge by anything from almost nothing to about 1.2 eV, and no value from this spectrum is corrected for that. If p, d or f levels of Pu form a band edge, spin–orbit coupling mixes them, which can brighten a weak or forbidden transition, though not one that parity forbids, and can shrink the spread between polarisations. r²SCAN+U misplaces the f levels of Pu, so the transitions from or to them are unreliable.", "The order of its spins splits polarisations that the given structure makes alike, so the spread of the onsets is unsure, and the birefringence may owe something to that order.", "The remaining notes are on the crystal's structure and ground state.", "The ground state's moments on plutonium are the spins alone, without the orbital moments that spin–orbit coupling brings. The real moments on plutonium, and their order, may be quite different, or they may vanish.", "A distortion to a lower symmetry strains the crystal by up to 0.4%, which is averaged out in the structure that is given."]}, "run_times": {"this_property": ["HSE06 single point, 2 runs (10 atoms, 4×4×4 k-mesh, spin-polarised): 1.8 to 2.5 min each on 16 vCPUs.", "PBEsol+U single point, 2 runs (10 atoms, 16 k-points, spin-polarised): 6 s each on 4 vCPUs (Intel Xeon).", "PBEsol+U search for the lowest filling of the orbitals (10 atoms, 16 k-points, spin-polarised, light settings): 86 s on 4 vCPUs (Intel Xeon).", "r²SCAN+U single point with independent-particle optics, 2 runs (10 atoms, 320 k-points, spin-polarised): 76 s (1 k-point for the optics, 41 empty bands) and 17 min (59 empty bands, k·p interpolation between the k-points) on 4 vCPUs (Intel Xeon).", "Together these used 2.5 vCPU-hours."]}}